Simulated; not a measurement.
{"material": "amorphous Zr₀.₈Hf₀.₂O₂ on InAs", "family": "amorphous insulators on silicon, germanium and other cubic channels", "design": {"channel": "InAs", "host": "Zr", "guest": "Hf", "share": 0.2, "nitrogen": 0}, "what": "one periodic stack of amorphous Zr₀.₈Hf₀.₂O₂ and InAs(001), with two interfaces", "formula": "Hf10In48Zr40As40O112", "method": "A stack is periodic, with two abrupt interfaces on InAs(001), and has no native oxide, interlayer, hydrogen or fixed charge. Both of the channel's faces end in In. The insulator has just enough extra anions to take the electrons of the faces' cut bonds. The insulator was melted and quenched between the faces by the learned potential PET-MAD, with every mass set to 25 u, under restraints that keep the channel whole, its back bonds free of anions, the anions apart and the film unpolarised. Then r²SCAN relaxed it for up to about eight steps at one k-point, with the channel's inner planes held, and lined up the two sides by the potentials at their atoms. The insulator's edges are medians over 6 cells of the glass alone, which PET-MAD quenched and r²SCAN relaxed. They are from PBE0 with 1/ε∞ of exact exchange, in one snapshot of PET-MAD's zero-point and 300 K vibrations. The channel's edges are HSE06's at r²SCAN's lattice, with the valence edge raised as spin–orbit coupling raises r²SCAN's. The code is our DFT code, but for the channel's lattice and spin–orbit shift and the glass's ε∞, which are VASP's.", "check_against_measurements": {"summary": "This method failed its check, against internal photoemission from one group on 12 channels and photoemission from seven groups on silicon. Between channels, a change in the insulator's conduction edge over the channel's valence edge was 0.68 eV off (root mean square), where 0.5 was allowed and predicting no change gives 0.70. A change of insulator was 0.69 eV off for electrons, against 0.64, and 0.87 for holes, against 0.92. Without silica, both were about twice as far off as predicting no change. Against internal photoemission, the conduction edges of insulators other than silica lay 0.5 eV too low on silicon, on average, and 0.5 eV too high on germanium. Barriers for holes were 0.7 eV too high on average, and Al₂O₃'s and HfO₂'s on silicon 0.9 to 2.3 eV too high. Nine of the alloy channels weren't compared, SiGe among them. The channel's gap, which the barrier for electrons subtracts, is unchecked, as are the density, the permittivity and the bonds.", "properties": {}}, "caveats": ["The potential feels no long-range field, and it sets where the ions near the interface end up, and so the interface's dipole. Melting eight pairs again in r²SCAN moved their mean barriers by up to 0.7 eV, and the standard errors leave that out.", "A stack has a gap if r²SCAN gives it over 0.3 eV at its one k-point. The others are averaged in, and the mean is unsound if they are the majority.", "By our own rule, a cell is partly crystallised if its cations' strongest Bragg peak is over half a perfect crystal's. Glassy ones have 0.15 to 0.4 of it, and some lie between.", "The hybrid's gaps of these glasses can miss those of real films by about 2 eV either way. Silica's is 9.9 eV against a measured 8.9 (Afanas'ev and Stesmans, 2000)."], "this_stack": {"electron_barrier_ev": 2.587, "hole_barrier_ev": 2.703, "r2scan_gap_at_one_k_point_ev": 1.17}, "mean_of_all_stacks": {"electron_barrier_ev": 2.753, "hole_barrier_ev": 2.535, "percent_with_a_gap": 100.0}, "partly_crystallised": false, "strongest_bragg_peak_of_the_cations": 0.232, "mean_atom_of_the_channel_faces": {"bonds_to_insulator_anions": 2.5, "bonds_to_insulator_cations": 0.125, "bonds_along_the_face": 0.0, "share_with_under_four_bonds": 0.062}, "largest_force_left_ev_angstrom": 0.205, "quench_ps": 14.4, "structure_from_learned_potential": {"lattice_angstrom": [[12.219, 0.0, 0.0], [0.0, 12.219, 0.0], [0.0, 0.0, 31.65]], "sites_fractional": [["In", 0.0371, 0.0183, 0.4776], ["In", 0.2476, 0.3018, 0.4827], ["In", 0.0079, 0.5217, 0.4764], ["In", 0.2609, 0.7516, 0.4921], ["In", 0.4537, 0.9926, 0.4783], ["In", 0.7774, 0.2933, 0.4936], ["In", 0.5608, 0.5067, 0.4881], ["In", 0.7292, 0.7755, 0.4828], ["As", 0.1221, 0.3944, 0.4272], ["As", 0.3517, 0.1433, 0.4361], ["As", 0.1372, 0.8681, 0.4343], ["As", 0.3906, 0.6272, 0.4404], ["As", 0.6402, 0.3684, 0.4342], ["As", 0.8774, 0.1325, 0.4423], ["As", 0.6098, 0.894, 0.4316], ["As", 0.8617, 0.6414, 0.4352], ["In", 0.9986, 0.25, 0.387], ["In", 0.249, 0.0024, 0.3852], ["In", 0.0, 0.7521, 0.3864], ["In", 0.2651, 0.5158, 0.3866], ["In", 0.4973, 0.2497, 0.3876], ["In", 0.756, 0.0078, 0.3874], ["In", 0.4989, 0.7502, 0.3867], ["In", 0.754, 0.5044, 0.3853], ["As", 0.125, 0.125, 0.3378], ["As", 0.375, 0.375, 0.3378], ["As", 0.125, 0.625, 0.3378], ["As", 0.375, 0.875, 0.3378], ["As", 0.625, 0.125, 0.3378], ["As", 0.875, 0.375, 0.3378], ["As", 0.625, 0.625, 0.3378], ["As", 0.875, 0.875, 0.3378], ["In", 0.0, 0.0, 0.2895], ["In", 0.25, 0.25, 0.2895], ["In", 0.0, 0.5, 0.2895], ["In", 0.25, 0.75, 0.2895], ["In", 0.5, 0.0, 0.2895], ["In", 0.75, 0.25, 0.2895], ["In", 0.5, 0.5, 0.2895], ["In", 0.75, 0.75, 0.2895], ["As", 0.125, 0.375, 0.2413], ["As", 0.375, 0.125, 0.2413], ["As", 0.125, 0.875, 0.2413], ["As", 0.375, 0.625, 0.2413], ["As", 0.625, 0.375, 0.2413], ["As", 0.875, 0.125, 0.2413], ["As", 0.625, 0.875, 0.2413], ["As", 0.875, 0.625, 0.2413], ["In", 0.0, 0.25, 0.193], ["In", 0.25, 0.0, 0.193], ["In", 0.0, 0.75, 0.193], ["In", 0.25, 0.5, 0.193], ["In", 0.5, 0.25, 0.193], ["In", 0.75, 0.0, 0.193], ["In", 0.5, 0.75, 0.193], ["In", 0.75, 0.5, 0.193], ["As", 0.125, 0.125, 0.1448], ["As", 0.375, 0.375, 0.1448], ["As", 0.125, 0.625, 0.1448], ["As", 0.375, 0.875, 0.1448], ["As", 0.625, 0.125, 0.1448], ["As", 0.875, 0.375, 0.1448], ["As", 0.625, 0.625, 0.1448], ["As", 0.875, 0.875, 0.1448], ["In", 0.0015, 0.0035, 0.0952], ["In", 0.2449, 0.2535, 0.097], ["In", 0.9999, 0.4994, 0.0923], ["In", 0.2515, 0.7498, 0.0949], ["In", 0.5074, 0.995, 0.0962], ["In", 0.7526, 0.2486, 0.0966], ["In", 0.4967, 0.507, 0.0957], ["In", 0.7487, 0.7501, 0.0967], ["As", 0.1209, 0.3611, 0.0447], ["As", 0.383, 0.1333, 0.0516], ["As", 0.1352, 0.8861, 0.0454], ["As", 0.3756, 0.6286, 0.0436], ["As", 0.6358, 0.3867, 0.0489], ["As", 0.8778, 0.1295, 0.0451], ["As", 0.6321, 0.8746, 0.0459], ["As", 0.8653, 0.6267, 0.0474], ["In", 0.9778, 0.2601, 0.9882], ["In", 0.2886, 0.995, 0.002], ["In", 0.9974, 0.76, 0.005], ["In", 0.2357, 0.5036, 0.0005], ["In", 0.4847, 0.2835, 0.0085], ["In", 0.7709, 0.9873, 0.998], ["In", 0.5085, 0.7513, 0.9963], ["In", 0.772, 0.4751, 0.993], ["O", 0.1585, 0.518, 0.6734], ["O", 0.8563, 0.5883, 0.6234], ["O", 0.5308, 0.6419, 0.6297], ["Zr", 0.704, 0.3257, 0.5956], ["O", 0.1728, 0.3504, 0.5404], ["O", 0.6133, 0.6853, 0.8404], ["O", 0.6532, 0.6803, 0.7039], ["Zr", 0.5313, 0.6947, 0.5648], ["O", 0.8152, 0.569, 0.9372], ["Zr", 0.4212, 0.3606, 0.9179], ["O", 0.0218, 0.9896, 0.7722], ["O", 0.9733, 0.5405, 0.545], ["O", 0.5601, 0.481, 0.7871], ["O", 0.7763, 0.7945, 0.6432], ["Zr", 0.3434, 0.1311, 0.754], ["Zr", 0.6469, 0.0301, 0.7656], ["O", 0.1306, 0.2725, 0.8423], ["O", 0.7648, 0.8179, 0.8985], ["Zr", 0.9533, 0.1262, 0.8963], ["O", 0.536, 0.0618, 0.5265], ["O", 0.0717, 0.6759, 0.6136], ["Zr", 0.8211, 0.2539, 0.8025], ["O", 0.0525, 0.5542, 0.7894], ["Zr", 0.2492, 0.8636, 0.7266], ["Zr", 0.8696, 0.2645, 0.692], ["O", 0.8557, 0.1726, 0.9443], ["O", 0.2972, 0.0401, 0.9367], ["O", 0.6624, 0.4722, 0.6289], ["Zr", 0.5033, 0.1966, 0.8312], ["O", 0.9914, 0.3191, 0.7839], ["O", 0.9552, 0.1194, 0.6522], ["O", 0.3607, 0.6125, 0.8283], ["O", 0.2973, 0.7007, 0.7412], ["O", 0.3778, 0.4154, 0.5989], ["Zr", 0.4895, 0.7261, 0.6992], ["O", 0.7394, 0.2399, 0.6494], ["O", 0.5754, 0.8598, 0.666], ["O", 0.338, 0.4066, 0.6744], ["Zr", 0.7001, 0.6377, 0.6467], ["Zr", 0.2191, 0.4087, 0.6262], ["O", 0.7845, 0.2636, 0.8702], ["O", 0.1118, 0.6546, 0.5003], ["Zr", 0.0267, 0.7091, 0.553], ["Zr", 0.9292, 0.8639, 0.9115], ["O", 0.5357, 0.253, 0.9438], ["O", 0.4128, 0.5181, 0.8981], ["O", 0.4682, 0.5536, 0.7009], ["O", 0.1976, 0.2474, 0.631], ["Zr", 0.2403, 0.1138, 0.8823], ["Zr", 0.8127, 0.5462, 0.5615], ["O", 0.4073, 0.1416, 0.6894], ["O", 0.6855, 0.0371, 0.9426], ["O", 0.4458, 0.2655, 0.7703], ["Zr", 0.9827, 0.0451, 0.5936], ["O", 0.7649, 0.6189, 0.7707], ["Zr", 0.0089, 0.345, 0.559], ["O", 0.3224, 0.735, 0.9197], ["O", 0.5153, 0.8964, 0.8903], ["O", 0.2105, 0.2338, 0.7679], ["Zr", 0.7265, 0.9337, 0.6733], ["O", 0.9792, 0.4407, 0.8949], ["O", 0.7948, 0.9898, 0.6082], ["Zr", 0.6738, 0.7528, 0.7771], ["Zr", 0.8758, 0.9577, 0.8116], ["O", 0.9327, 0.3638, 0.501], ["O", 0.7072, 0.4393, 0.5312], ["O", 0.1362, 0.0163, 0.6205], ["Zr", 0.8003, 0.4349, 0.8871], ["O", 0.2473, 0.4895, 0.7617], ["Zr", 0.2616, 0.116, 0.6496], ["Hf", 0.4583, 0.9254, 0.6275], ["Hf", 0.2382, 0.9522, 0.5655], ["O", 0.3218, 0.8463, 0.6058], ["O", 0.7003, 0.6788, 0.5808], ["O", 0.0534, 0.421, 0.6139], ["O", 0.9683, 0.1862, 0.5658], ["O", 0.3758, 0.4084, 0.4946], ["O", 0.5448, 0.2904, 0.6158], ["O", 0.6477, 0.5063, 0.8823], ["O", 0.3772, 0.8818, 0.6876], ["O", 0.6459, 0.2277, 0.7959], ["O", 0.2651, 0.9693, 0.7749], ["Zr", 0.9954, 0.5429, 0.6565], ["O", 0.1022, 0.0244, 0.5376], ["Zr", 0.656, 0.0456, 0.5625], ["O", 0.8608, 0.7147, 0.5352], ["O", 0.5405, 0.858, 0.5796], ["O", 0.9663, 0.6568, 0.704], ["O", 0.3585, 0.6759, 0.5507], ["O", 0.8157, 0.4187, 0.8194], ["O", 0.936, 0.1496, 0.8302], ["Zr", 0.2071, 0.6406, 0.7934], ["O", 0.4044, 0.8823, 0.9781], ["O", 0.1229, 0.7852, 0.7718], ["O", 0.6938, 0.9177, 0.8173], ["Hf", 0.5662, 0.186, 0.6646], ["O", 0.9376, 0.4258, 0.9807], ["O", 0.7185, 0.2004, 0.5498], ["O", 0.7681, 0.3066, 0.7402], ["O", 0.8859, 0.8778, 0.9747], ["O", 0.1214, 0.0633, 0.8419], ["O", 0.2215, 0.544, 0.5843], ["O", 0.9608, 0.8719, 0.5755], ["O", 0.7313, 0.9104, 0.5325], ["O", 0.5187, 0.7596, 0.7591], ["O", 0.4947, 0.342, 0.8586], ["O", 0.3509, 0.0482, 0.6023], ["O", 0.9952, 0.7204, 0.9319], ["Zr", 0.8833, 0.5617, 0.8035], ["O", 0.3202, 0.67, 0.6604], ["O", 0.0244, 0.9989, 0.9207], ["Zr", 0.5162, 0.5457, 0.8412], ["Zr", 0.9774, 0.7972, 0.7312], ["Zr", 0.2751, 0.6113, 0.8861], ["Hf", 0.9971, 0.556, 0.9447], ["Zr", 0.0674, 0.1577, 0.7892], ["O", 0.1979, 0.0702, 0.7064], ["O", 0.577, 0.0549, 0.6222], ["Zr", 0.1489, 0.8964, 0.8252], ["O", 0.5968, 0.6913, 0.9462], ["O", 0.8676, 0.8102, 0.7799], ["O", 0.1039, 0.8745, 0.6969], ["O", 0.3769, 0.3974, 0.9788], ["O", 0.3499, 0.1391, 0.8388], ["Zr", 0.5892, 0.3484, 0.7554], ["O", 0.1883, 0.4793, 0.8469], ["O", 0.0668, 0.2338, 0.9264], ["Zr", 0.2415, 0.6976, 0.6066], ["O", 0.1699, 0.8011, 0.5548], ["O", 0.5092, 0.5263, 0.5514], ["O", 0.6571, 0.0838, 0.7035], ["Hf", 0.3015, 0.5462, 0.7054], ["O", 0.6935, 0.8915, 0.7357], ["O", 0.2662, 0.9363, 0.8683], ["O", 0.3258, 0.9161, 0.5126], ["O", 0.7973, 0.0853, 0.7798], ["O", 0.9958, 0.872, 0.8485], ["Hf", 0.804, 0.8303, 0.581], ["O", 0.8952, 0.9266, 0.6985], ["O", 0.6116, 0.1164, 0.8708], ["Hf", 0.0265, 0.0331, 0.6984], ["O", 0.4893, 0.0621, 0.7796], ["Hf", 0.1324, 0.3668, 0.8939], ["O", 0.1866, 0.7264, 0.8473], ["Zr", 0.6634, 0.9548, 0.8844], ["Zr", 0.4941, 0.4488, 0.6456], ["Zr", 0.1373, 0.3946, 0.794], ["O", 0.8416, 0.6059, 0.8599], ["Hf", 0.3703, 0.8879, 0.915], ["O", 0.6024, 0.6776, 0.5054], ["Hf", 0.6987, 0.6646, 0.9003], ["O", 0.9287, 0.4076, 0.6847], ["O", 0.7348, 0.3605, 0.941], ["Zr", 0.6945, 0.2042, 0.922], ["O", 0.0887, 0.6058, 0.9942], ["O", 0.2816, 0.2823, 0.9057], ["Zr", 0.3482, 0.4983, 0.5455], ["O", 0.5551, 0.3376, 0.6941], ["O", 0.8526, 0.3897, 0.5863], ["O", 0.1747, 0.507, 0.9297], ["O", 0.838, 0.0033, 0.8755], ["O", 0.9757, 0.1675, 0.7304]]}, "structure_after_r2scan": {"lattice_angstrom": [[12.219, 0.0, 0.0], [0.0, 12.219, 0.0], [0.0, 0.0, 31.65]], "sites_fractional": [["In", 0.0392, 0.0074, 0.482], ["In", 0.2332, 0.2796, 0.4853], ["In", 0.997, 0.5115, 0.479], ["In", 0.2556, 0.7193, 0.4849], ["In", 0.4499, 0.9739, 0.4755], ["In", 0.7611, 0.2836, 0.4951], ["In", 0.5588, 0.5106, 0.4872], ["In", 0.7163, 0.7685, 0.481], ["As", 0.1159, 0.3866, 0.4301], ["As", 0.3461, 0.1316, 0.4372], ["As", 0.131, 0.8582, 0.4342], ["As", 0.3906, 0.61, 0.4359], ["As", 0.629, 0.3604, 0.4335], ["As", 0.8771, 0.1236, 0.4451], ["As", 0.6069, 0.8893, 0.4284], ["As", 0.8546, 0.6335, 0.436], ["In", 0.9931, 0.2447, 0.3883], ["In", 0.242, 0.9948, 0.3855], ["In", 0.9925, 0.7457, 0.3868], ["In", 0.2559, 0.5039, 0.3861], ["In", 0.4902, 0.2432, 0.3879], ["In", 0.7572, 0.0072, 0.3879], ["In", 0.4935, 0.7444, 0.3854], ["In", 0.7467, 0.4962, 0.3861], ["As", 0.125, 0.125, 0.3378], ["As", 0.375, 0.375, 0.3378], ["As", 0.125, 0.625, 0.3378], ["As", 0.375, 0.875, 0.3378], ["As", 0.625, 0.125, 0.3378], ["As", 0.875, 0.375, 0.3378], ["As", 0.625, 0.625, 0.3378], ["As", 0.875, 0.875, 0.3378], ["In", 0.0, 0.0, 0.2895], ["In", 0.25, 0.25, 0.2895], ["In", 0.0, 0.5, 0.2895], ["In", 0.25, 0.75, 0.2895], ["In", 0.5, 0.0, 0.2895], ["In", 0.75, 0.25, 0.2895], ["In", 0.5, 0.5, 0.2895], ["In", 0.75, 0.75, 0.2895], ["As", 0.125, 0.375, 0.2413], ["As", 0.375, 0.125, 0.2413], ["As", 0.125, 0.875, 0.2413], ["As", 0.375, 0.625, 0.2413], ["As", 0.625, 0.375, 0.2413], ["As", 0.875, 0.125, 0.2413], ["As", 0.625, 0.875, 0.2413], ["As", 0.875, 0.625, 0.2413], ["In", 0.0, 0.25, 0.193], ["In", 0.25, 0.0, 0.193], ["In", 0.0, 0.75, 0.193], ["In", 0.25, 0.5, 0.193], ["In", 0.5, 0.25, 0.193], ["In", 0.75, 0.0, 0.193], ["In", 0.5, 0.75, 0.193], ["In", 0.75, 0.5, 0.193], ["As", 0.125, 0.125, 0.1448], ["As", 0.375, 0.375, 0.1448], ["As", 0.125, 0.625, 0.1448], ["As", 0.375, 0.875, 0.1448], ["As", 0.625, 0.125, 0.1448], ["As", 0.875, 0.375, 0.1448], ["As", 0.625, 0.625, 0.1448], ["As", 0.875, 0.875, 0.1448], ["In", 0.0059, 0.9974, 0.0958], ["In", 0.2524, 0.2455, 0.0979], ["In", 0.9992, 0.5014, 0.0932], ["In", 0.2545, 0.7466, 0.0946], ["In", 0.513, 0.9886, 0.0958], ["In", 0.7527, 0.2472, 0.0981], ["In", 0.4974, 0.5053, 0.0963], ["In", 0.7506, 0.749, 0.0958], ["As", 0.1289, 0.3635, 0.0501], ["As", 0.3815, 0.1186, 0.0512], ["As", 0.1361, 0.8786, 0.0448], ["As", 0.3797, 0.6235, 0.0436], ["As", 0.6345, 0.3811, 0.0502], ["As", 0.8772, 0.1243, 0.0489], ["As", 0.6418, 0.8763, 0.0437], ["As", 0.862, 0.6197, 0.0465], ["In", 0.9864, 0.2596, 0.0008], ["In", 0.2921, 0.9792, 0.9998], ["In", 0.0019, 0.7463, 0.0048], ["In", 0.2426, 0.4941, 0.0012], ["In", 0.4886, 0.2682, 0.0113], ["In", 0.7893, 0.9897, 0.9936], ["In", 0.5196, 0.7422, 0.9974], ["In", 0.7682, 0.4566, 0.9925], ["O", 0.1387, 0.4731, 0.6728], ["O", 0.8346, 0.5508, 0.6243], ["O", 0.5158, 0.6636, 0.6298], ["Zr", 0.6857, 0.2944, 0.6008], ["O", 0.1556, 0.3164, 0.5438], ["O", 0.6124, 0.653, 0.8436], ["O", 0.645, 0.6361, 0.7026], ["Zr", 0.504, 0.688, 0.5647], ["O", 0.8162, 0.5454, 0.9377], ["Zr", 0.4143, 0.327, 0.921], ["O", 0.0034, 0.9476, 0.7676], ["O", 0.9619, 0.527, 0.5446], ["O", 0.5515, 0.4519, 0.7892], ["O", 0.7598, 0.7624, 0.641], ["Zr", 0.3361, 0.0872, 0.764], ["Zr", 0.6402, 0.9823, 0.7672], ["O", 0.0979, 0.2005, 0.8633], ["O", 0.7723, 0.7914, 0.9013], ["Zr", 0.9523, 0.1209, 0.8963], ["O", 0.4982, 0.0287, 0.5332], ["O", 0.0569, 0.6432, 0.6115], ["Zr", 0.8213, 0.2193, 0.8045], ["O", 0.0548, 0.5188, 0.7938], ["Zr", 0.2467, 0.804, 0.7224], ["Zr", 0.8517, 0.2295, 0.694], ["O", 0.8447, 0.1257, 0.9467], ["O", 0.2929, 0.0085, 0.9344], ["O", 0.6272, 0.4432, 0.6277], ["Zr", 0.5016, 0.1647, 0.8346], ["O", 0.9975, 0.2808, 0.7894], ["O", 0.9035, 0.0814, 0.6591], ["O", 0.3578, 0.5712, 0.8308], ["O", 0.3108, 0.6569, 0.7448], ["O", 0.3674, 0.3725, 0.5984], ["Zr", 0.4935, 0.6965, 0.7043], ["O", 0.7202, 0.2118, 0.6525], ["O", 0.5754, 0.8391, 0.6751], ["O", 0.3159, 0.3719, 0.6755], ["Zr", 0.6785, 0.6069, 0.6432], ["Zr", 0.2017, 0.3685, 0.6247], ["O", 0.8051, 0.2286, 0.8735], ["O", 0.099, 0.6561, 0.5037], ["Zr", 0.0097, 0.7023, 0.5557], ["Zr", 0.9378, 0.8516, 0.9103], ["O", 0.5376, 0.2296, 0.9474], ["O", 0.4127, 0.4854, 0.9015], ["O", 0.444, 0.5317, 0.6901], ["O", 0.1965, 0.2065, 0.633], ["Zr", 0.2218, 0.0733, 0.8801], ["Zr", 0.8013, 0.5275, 0.5598], ["O", 0.3919, 0.0981, 0.6972], ["O", 0.6726, 0.0082, 0.9445], ["O", 0.4473, 0.2264, 0.7751], ["Zr", 0.948, 0.0155, 0.602], ["O", 0.7609, 0.5821, 0.7723], ["Zr", 0.9904, 0.3093, 0.5582], ["O", 0.3257, 0.7026, 0.9203], ["O", 0.515, 0.868, 0.8907], ["O", 0.2108, 0.2091, 0.7787], ["Zr", 0.7302, 0.9006, 0.675], ["O", 0.9811, 0.4209, 0.8988], ["O", 0.771, 0.9646, 0.61], ["Zr", 0.6807, 0.7194, 0.7836], ["Zr", 0.8737, 0.9292, 0.8129], ["O", 0.924, 0.3414, 0.5007], ["O", 0.7036, 0.4441, 0.5205], ["O", 0.0898, 0.0014, 0.6392], ["Zr", 0.8069, 0.408, 0.8885], ["O", 0.2375, 0.4558, 0.7592], ["Zr", 0.2409, 0.0761, 0.659], ["Hf", 0.4637, 0.8832, 0.631], ["Hf", 0.2552, 0.9207, 0.5598], ["O", 0.3648, 0.7916, 0.593], ["O", 0.6806, 0.6469, 0.5777], ["O", 0.0365, 0.3854, 0.612], ["O", 0.9534, 0.1486, 0.5679], ["O", 0.358, 0.3893, 0.4948], ["O", 0.527, 0.2458, 0.6208], ["O", 0.6518, 0.476, 0.8849], ["O", 0.3752, 0.8375, 0.6853], ["O", 0.6467, 0.2194, 0.8066], ["O", 0.2748, 0.9137, 0.7692], ["Zr", 0.9788, 0.5089, 0.6562], ["O", 0.1323, 0.0087, 0.5365], ["Zr", 0.6327, 0.0199, 0.5632], ["O", 0.8436, 0.698, 0.5364], ["O", 0.5804, 0.8431, 0.5829], ["O", 0.9627, 0.6198, 0.7055], ["O", 0.335, 0.642, 0.5425], ["O", 0.8248, 0.3873, 0.8222], ["O", 0.9375, 0.1, 0.8267], ["Zr", 0.2111, 0.6014, 0.795], ["O", 0.4033, 0.8604, 0.9774], ["O", 0.1247, 0.7396, 0.7711], ["O", 0.6968, 0.8802, 0.8206], ["Hf", 0.5482, 0.1426, 0.6708], ["O", 0.9374, 0.4209, 0.9871], ["O", 0.689, 0.1826, 0.5505], ["O", 0.7588, 0.2743, 0.7442], ["O", 0.9091, 0.8816, 0.9727], ["O", 0.1477, 0.0218, 0.8239], ["O", 0.2238, 0.5155, 0.5904], ["O", 0.9353, 0.8559, 0.5764], ["O", 0.7247, 0.9065, 0.528], ["O", 0.5291, 0.7382, 0.7628], ["O", 0.489, 0.31, 0.8626], ["O", 0.3234, 0.9899, 0.6135], ["O", 0.9904, 0.7034, 0.9326], ["Zr", 0.8855, 0.5332, 0.8046], ["O", 0.2529, 0.6635, 0.6673], ["O", 0.0491, 0.9965, 0.9087], ["Zr", 0.5167, 0.5097, 0.8454], ["Zr", 0.9736, 0.7611, 0.7331], ["Zr", 0.2745, 0.5777, 0.8889], ["Hf", 0.998, 0.5385, 0.9466], ["Zr", 0.0642, 0.1198, 0.7832], ["O", 0.1698, 0.0625, 0.7187], ["O", 0.5527, 0.027, 0.6243], ["Zr", 0.1528, 0.8563, 0.8216], ["O", 0.6035, 0.6693, 0.9484], ["O", 0.8709, 0.7683, 0.7842], ["O", 0.0997, 0.8436, 0.6996], ["O", 0.3755, 0.3755, 0.9812], ["O", 0.3454, 0.1051, 0.8394], ["Zr", 0.5856, 0.3162, 0.7601], ["O", 0.1911, 0.4206, 0.8505], ["O", 0.0444, 0.2262, 0.9407], ["Zr", 0.2296, 0.6722, 0.6054], ["O", 0.1575, 0.7947, 0.5681], ["O", 0.5018, 0.5164, 0.5518], ["O", 0.6514, 0.0479, 0.7064], ["Hf", 0.2797, 0.5197, 0.7021], ["O", 0.7066, 0.8533, 0.7388], ["O", 0.2576, 0.8962, 0.8687], ["O", 0.3305, 0.874, 0.5072], ["O", 0.7778, 0.0552, 0.7841], ["O", 0.0006, 0.847, 0.8477], ["Hf", 0.7668, 0.8065, 0.5787], ["O", 0.8915, 0.8789, 0.6961], ["O", 0.6164, 0.0877, 0.8728], ["Hf", 0.0114, 0.9978, 0.6992], ["O", 0.489, 0.026, 0.7847], ["Hf", 0.129, 0.3296, 0.9018], ["O", 0.184, 0.6837, 0.8492], ["Zr", 0.665, 0.9249, 0.8877], ["Zr", 0.47, 0.3906, 0.6496], ["Zr", 0.1405, 0.3594, 0.7954], ["O", 0.8413, 0.5793, 0.8604], ["Hf", 0.3688, 0.8573, 0.9145], ["O", 0.5793, 0.6837, 0.5044], ["Hf", 0.7027, 0.639, 0.9016], ["O", 0.9125, 0.3715, 0.6829], ["O", 0.7456, 0.3308, 0.9424], ["Zr", 0.6942, 0.175, 0.9233], ["O", 0.0967, 0.5969, 0.9931], ["O", 0.2752, 0.2443, 0.9102], ["Zr", 0.3464, 0.4697, 0.5475], ["O", 0.5375, 0.2962, 0.6992], ["O", 0.8271, 0.3596, 0.5807], ["O", 0.176, 0.4794, 0.9329], ["O", 0.841, 0.977, 0.8783], ["O", 0.9571, 0.1371, 0.7319]]}, "definitions": "The barrier for holes is the channel's valence edge less the insulator's, and that for electrons is the insulator's conduction edge less the channel's. By our own rule, the glass's valence edge passes over one filled level for every 20 anions, which in oxides usually puts it 0.2 to 0.7 eV under the highest, and with nitrogen can put it further. Its conduction edge passes over up to as many empty levels that are spread over fewer than ten atoms.", "run_times": ["r²SCAN and HSE06 on the channel's crystal in our DFT code (8 atoms): 52 s on 16 vCPUs (AMD EPYC).", "melt, quench and vibrations of the glass with PET-MAD, 6 runs (105 atoms): 776 to 2,480 s each on 4 vCPUs (AMD EPYC, Intel Xeon).", "r²SCAN relaxation of the glass in our DFT code, 6 runs (105 atoms): 126 to 591 s each on 16 vCPUs (AMD EPYC, Intel Xeon).", "levels of the glass in our DFT code, once with HSE06 and twice with dielectric-dependent PBE0, 6 runs (105 atoms): 230 to 538 s each on 16 vCPUs (AMD EPYC, Intel Xeon).", "melt and quench of the insulator on the channel with PET-MAD, 10 runs (250 atoms): 624 to 1,853 s each on 16 vCPUs (AMD EPYC, Intel Xeon).", "r²SCAN relaxation of the stack in our DFT code, 10 runs (250 atoms): 372 to 615 s each on 16 vCPUs (AMD EPYC, Intel Xeon)."]}